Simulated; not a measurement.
{"formula": "C8H6BrNS", "space_group": "P2_12_12_1", "property": "electric field gradients and quadrupole couplings", "method": {"name": "r²SCAN+rVV10", "program": "dft", "known_error": "In our tests on 74 crystals, 83 quadrupole couplings of various elements lay typically 10% from the measured ones, and within 25% four times in five, though small ones can be far off."}, "notes": ["The gradients are for atoms at rest. Vzz is the tensor's principal value of largest size. A coupling is the size of eQVzz/h, for the isotope's tabulated quadrupole moment Q (Stone, IAEA, INDC(NDS)-0833, 2021). A site's number counts its element's sites in the structure's order.", "Our tests had no ²H, and no ¹⁴N in a molecule. Where water or a CH₃, NH₃ or NH₄ group turns, a measured coupling is an average, and can be far smaller.", "The remaining notes are on the crystal's structure and ground state.", "In a crystal of molecules, the gap in r²SCAN+rVV10 was typically 35 to 45% narrower than by G₀W₀ in our tests."], "values": {"sites": {"C1": {"Vzz_1e21_V_per_m2": 1.36, "asymmetry": 0.43}, "C2": {"Vzz_1e21_V_per_m2": -1.99, "asymmetry": 0.49}, "C3": {"Vzz_1e21_V_per_m2": -3.84, "asymmetry": 0.1}, "C4": {"Vzz_1e21_V_per_m2": -2.25, "asymmetry": 0.06}, "C5": {"Vzz_1e21_V_per_m2": 3.59, "asymmetry": 0.32}, "C6": {"Vzz_1e21_V_per_m2": 2.97, "asymmetry": 0.68}, "C7": {"Vzz_1e21_V_per_m2": 2.13, "asymmetry": 0.16}, "C8": {"Vzz_1e21_V_per_m2": -1.66, "asymmetry": 0.1}, "H1": {"Vzz_1e21_V_per_m2": 2.73, "asymmetry": 0.04, "isotope": "2H", "quadrupole_coupling_size_MHz": 0.189, "highest_NQR_line_MHz": 0.143}, "H2": {"Vzz_1e21_V_per_m2": 2.69, "asymmetry": 0.04, "isotope": "2H", "quadrupole_coupling_size_MHz": 0.186, "highest_NQR_line_MHz": 0.142}, "H3": {"Vzz_1e21_V_per_m2": 2.9, "asymmetry": 0.07, "isotope": "2H", "quadrupole_coupling_size_MHz": 0.201, "highest_NQR_line_MHz": 0.154}, "H4": {"Vzz_1e21_V_per_m2": 2.67, "asymmetry": 0.06, "isotope": "2H", "quadrupole_coupling_size_MHz": 0.184, "highest_NQR_line_MHz": 0.141}, "H5": {"Vzz_1e21_V_per_m2": 2.81, "asymmetry": 0.04, "isotope": "2H", "quadrupole_coupling_size_MHz": 0.194, "highest_NQR_line_MHz": 0.147}, "H6": {"Vzz_1e21_V_per_m2": 2.74, "asymmetry": 0.1, "isotope": "2H", "quadrupole_coupling_size_MHz": 0.189, "highest_NQR_line_MHz": 0.147}, "N": {"Vzz_1e21_V_per_m2": -7.46, "asymmetry": 0.2, "isotope": "14N", "quadrupole_coupling_size_MHz": 3.69, "highest_NQR_line_MHz": 2.95}, "S": {"Vzz_1e21_V_per_m2": 16.5, "asymmetry": 0.67, "isotope": "33S", "quadrupole_coupling_size_MHz": 27.7, "highest_NQR_line_MHz": 14.8}, "Br": {"Vzz_1e21_V_per_m2": 76.1, "asymmetry": 0.08, "Vzz_axis": "towards a neighbouring C", "isotope": "79Br", "quadrupole_coupling_size_MHz": 568, "highest_NQR_line_MHz": 284}}}, "structure": {"cell": {"a": 6.102, "b": 7.013, "c": 19.161}, "sites": [["C", "4a", 0.0671, 0.158, 0.0587], ["C", "4a", 0.0685, 0.0796, 0.8507], ["C", "4a", 0.066, 0.3507, 0.2595], ["C", "4a", 0.1027, 0.7853, 0.4116], ["C", "4a", 0.1244, 0.548, 0.6897], ["C", "4a", 0.1197, 0.9807, 0.4154], ["C", "4a", 0.1971, 0.9409, 0.8814], ["C", "4a", 0.2433, 0.6871, 0.7208], ["H", "4a", 0.0155, 0.0999, 0.0083], ["H", "4a", 0.1007, 0.0381, 0.0934], ["H", "4a", 0.1594, 0.7903, 0.879], ["H", "4a", 0.1765, 0.4003, 0.6946], ["H", "4a", 0.2183, 0.2378, 0.0505], ["H", "4a", 0.2014, 0.8373, 0.7163], ["N", "4a", 0.0923, 0.8739, 0.2079], ["S", "4a", 0.1786, 0.3039, 0.8654], ["Br", "4a", 0.0879, 0.6307, 0.0365]], "relaxed_in": "r²SCAN+rVV10", "starting_structure": "a measured one from the Crystallography Open Database"}, "ground_state": {"method": "r²SCAN+rVV10", "program": "dft", "energy_above_hull_meV_per_atom": 338, "magnetic_order": "none"}, "notes_on_the_results": {"notes": ["Among the atoms of Br, Vzz lies along 4 different directions.", "By Löwdin's projections, Br's p orbital along the axis of Vzz holds 1.19 electrons, and the two across it 1.94 each on average. These counts move charge from anions to cations, so they compare only between sites with like neighbours, and to about 0.03 electron. In our tests such counts followed large changes of a gradient, but not always those of about 10%.", "The remaining notes are on the crystal's structure and ground state.", "Its volume ends 5% smaller than in the measured structure from which it began. The calculation leaves out thermal and zero-point expansion."]}, "run_times": {"this_property": ["r²SCAN+rVV10 single point with electric field gradients (68 atoms, 50 k-points): 28 s on 16 vCPUs (AMD EPYC).", "r²SCAN+rVV10 single point (68 atoms, 50 k-points): 36 s on 16 vCPUs (AMD EPYC).", "Together these used 17 vCPU-minutes."]}}